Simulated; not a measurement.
{"formula": "Ba3ErRu2O9", "space_group": "P6_3/mmc", "property": "Mössbauer parameters", "of": {"nucleus": "99Ru"}, "method": {"name": "r²SCAN", "program": "our DFT code", "known_error": "In our tests its isomer shifts missed 11 measured ones by 0.06 mm/s on average, of a range of 1.9."}, "notes": ["The parameters are for atoms at rest. Velocities are for the γ ray of 89.4 keV. The coupling is eQVzz, for the excited level's tabulated quadrupole moment Q of +231 mb (Stone, IAEA, INDC(NDS)-0833, 2021).", "The hyperfine field rests on the calculated magnetic order, leaves out its orbital and dipolar parts, which can be as large, and isn't given as a value. In our tests on two oxides, with parallel spins, it was 0.9 and 2.9 times the measured one.", "The isomer shift is against Ru metal, from the density at the nucleus by a straight line that is fitted to the measured shifts of 11 sites. Four of those are complex ions, which we calculated in salts of our own choice. We haven't compared this nucleus's calculated couplings with measured ones. Any hyperfine field from the 4f moments of Er is left out.", "The gradients are those of the magnetic state, whose order, uneven filling of the orbitals or slight distortion can give a site a gradient or an asymmetry that the structure's symmetry forbids.", "The gradient at Ru depends on how its open d shell is filled, which spin–orbit coupling, left out here, can change. In our tests on four salts of Fe with nearly degenerate d orbitals, the splittings were mostly 1.6 to 3 times too large.", "The remaining notes are on the crystal's structure and ground state.", "Er is calculated as trivalent, with its 4f electrons held in the core, so their moment and levels are left out. Its PAW file is pslibrary's, regenerated with an added f projector that was set by agreement with VASP.", "r²SCAN can choose the wrong magnetic order, or give one to a crystal that really has none."], "caution": "The crystal's structure or ground state is in some doubt; see the notes after the results.", "values": {"sites": {"Ru": {"isomer_shift_mm_per_s": -0.07, "quadrupole_coupling_mm_per_s": -0.73, "Vzz_1e21_V_per_m2": -9.48, "asymmetry": 0, "Vzz_axis": "along c", "contact_hyperfine_field_T": null}}}, "structure": {"cell": {"a": 5.895, "c": 14.387}, "sites": [["Ba", "2b", 0, 0, 0.25], ["Ba", "4f", "1/3", "2/3", 0.0967], ["Er", "2a", 0, 0, 0], ["Ru", "4f", "1/3", "2/3", 0.6612], ["O", "6h", 0.5111, 0.0222, 0.25], ["O", "12k", 0.175, 0.35, 0.5877]], "relaxed_in": "r²SCAN", "starting_structure": "a measured one from the Crystallography Open Database"}, "ground_state": {"method": "r²SCAN", "program": "our DFT code", "energy_above_hull_meV_per_atom": 0, "magnetic_order_without_4f_moments": "antiferromagnetic"}, "notes_on_the_results": {"notes": ["At Ru the calculation gives a contact hyperfine field of size 42.5 T.", "By Löwdin's projections, Ru's d orbitals hold 6.10 electrons, and dxy + dx²−y² − (dxz + dyz)/2 − dz² is −0.25, with z along the axis of Vzz. These counts move charge from anions to cations, so they compare only between sites with like neighbours, and to about 0.03 electron. A positive imbalance makes Vzz more positive, but uneven p orbitals, which aren't counted, often outweigh it.", "The remaining notes are on the crystal's structure and ground state.", "Without a U, the gap in r²SCAN of a compound with moments on an open d shell can be several times too narrow.", "The ground state leaves out spin–orbit coupling, which is strong on Ru, and can change or remove the moments, and with them the order and any gap."]}, "run_times": {"this_property": ["Our DFT code, r²SCAN single point with electric field gradients (30 atoms, 147 k-points, spin-polarised): 33 s on 16 vCPUs (AMD EPYC).", "Our DFT code, r²SCAN single point (30 atoms, 147 k-points, spin-polarised): 61 s on 16 vCPUs (AMD EPYC).", "Together these used 25 vCPU-minutes."]}}